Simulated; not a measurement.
{"formula": "YSc3Ru2", "space_group": "P4/mmm", "property": "magnetic ground state among collinear orders", "method": {"name": "r²SCAN", "program": "dft", "known_error": "On metals with no moment on V to Ni or in an f shell in our tests, it told rightly whether a magnet has a net moment or is an antiferromagnet in 4 of 7, gave moments to 7 of 18 that have no magnetic order, and made weak magnets' moments several times too large. Its competing phases and elements may have used any of our builds. Put on one zero, their energies agreed within 0.13 meV per atom in nine of ten, but about one magnetic run in fifty ended in another state."}, "notes": ["The moments are spins alone, and a site's is that within a sphere whose radius is about 0.4 of its atom's shortest bond.", "The polarisation is averaged over about 0.1 eV."], "caution": "Some of these results are doubtful; see the notes after them.", "structure": {"cell": {"a": 3.249, "c": 11.648}, "sites": [["Y", "1a", 0, 0, 0], ["Sc", "1d", 0.5, 0.5, 0.5], ["Sc", "2h", 0.5, 0.5, 0.2363], ["Ru", "2g", 0, 0, 0.3595]], "relaxed_in": "r²SCAN", "starting_structure": "a calculated one from the Alexandria database"}, "values": {"magnetic_order": "ferromagnetic", "kind_of_order_is_decided_in_this_method": false, "net_moment_μB_per_formula_unit": 0.18, "magnetisation_T": 0.017, "site_moments_μB": {"Y": 0.09}, "spin_polarisation_at_fermi_level_percent": 6, "list_of_orders": [{"order": "parallel spins", "energy_meV_per_magnetic_atom": 0}, {"order": "no moments", "energy_meV_per_magnetic_atom": 1.4}]}, "ground_state": {"method": "r²SCAN", "program": "dft", "energy_above_hull_meV_per_atom": 54}, "notes_on_the_results": {"notes": ["By their coarse meshes of k-points, the list's energies can be several meV off.", "The magnetic order is undecided, since the lowest states are too close to rank with confidence. The values are for one of them. DFT often gives a metal weak moments that the real one lacks, so this one's may not be real.", "No state is clearly lower than this one, of those found from six collinear starts. The list's distances and energies, per Y, are from rougher runs with fewer k-points, on the structure relaxed from parallel spins. With the full k-points, and relaxed only where that promised a gain, the best other state lies 1.1 meV per Y higher. One rougher run, whose opposed spins are slight within the atomic spheres, ended 0.3 meV per Y above parallel spins, and isn't counted among the other states."]}}